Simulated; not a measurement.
{"formula": "GaSnF5", "space_group": "Immm", "property": "spin–orbit splittings at the band edges", "method": {"name": "r²SCAN with spin–orbit coupling", "program": "dft", "known_error": "In our tests on 11 semiconductors with no atom heavier than tellurium, r²SCAN's split-off energies were typically 5% under the measured ones (in Carrier and Wei, arXiv:cond-mat/0403409), while its gaps are usually too narrow, and its spin splittings have had only one test against measurement (Sakano et al., arXiv:1205.3005)."}, "notes": ["The bands, and so the gap, were made self-consistent with spin–orbit coupling, with no atom moved.", "The crystal has an inversion, which with time reversal keeps every level twofold, so no band's spins are split.", "Coordinates of k are in the reciprocal axes of the conventional cell.", "The remaining notes are on the crystal's structure and ground state.", "The gap of a halide in r²SCAN is typically 25 to 35% too narrow, by our tests."], "caution": "The crystal's structure or ground state is in some doubt; see the notes after the results.", "structure": {"cell": {"a": 3.898, "b": 6.781, "c": 8.317}, "sites": [["Ga", "2a", 0, 0, 0], ["Sn", "2c", 0.5, 0.5, 0], ["F", "2b", 0, 0.5, 0.5], ["F", "4g", 0, 0.2814, 0], ["F", "4i", 0, 0, 0.2223]], "relaxed_in": "r²SCAN", "starting_structure": "a calculated one from the Alexandria database"}, "values": {"r²SCAN_gap_without_the_coupling_eV": 3.46, "r²SCAN_gap_with_the_coupling_eV": 3.43, "valence_top_at": "zone-boundary point k = (0.5, 0.5, 0)", "conduction_bottom_at": "zone-boundary point k = (0, 0.5, 0.5)", "valence_spin_splitting_meV": 0, "valence_spin_splitting_coefficient_α_eV_Å": 0, "conduction_spin_splitting_meV": 0, "conduction_spin_splitting_coefficient_α_eV_Å": 0}, "ground_state": {"method": "r²SCAN", "program": "dft", "energy_above_hull_meV_per_atom": 73, "magnetic_order": "none"}, "notes_on_the_results": {"notes": ["Without the coupling, neither edge is a threefold level that lies clear of the other bands, so no split-off energy is given.", "The remaining notes are on the crystal's structure and ground state.", "Another structure of this formula, one from Alexandria in space group C2/c, lies 52 meV per atom below the crystal."]}, "run_times": {"this_property": ["r²SCAN+SOC single point with band energies (7 atoms, 96 k-points, with a search for the band edges over many further k-points): 6 s on 16 vCPUs (AMD EPYC)."]}}